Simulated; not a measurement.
{"material": "amorphous Be₀.₅Si₀.₅O₁.₀₉N₀.₂₇ on monolayer MoS₂", "family": "amorphous insulators on monolayer channels", "design": {"channel": "MoS2", "host": "Be", "guest": "Si", "share": 0.5, "nitrogen": 0.2}, "what": "one periodic stack of amorphous Be₀.₅Si₀.₅O₁.₀₉N₀.₂₇ and monolayer MoS₂, with two interfaces", "formula": "Be31Mo12H8N18O70S24Si31", "method": "A stack is periodic, with one perfect trigonal prismatic sheet of 12 formula units between the two faces of a film of the insulator. The film was melted and quenched alone by the learned potential PET-MAD, with every mass set to 25 u, and four hydrogens on each face, which extra anions balance (two H₂O in an oxide). Restraints kept it within 21 Å, the anions apart, and each hydrogen on an anion near its face. That potential, with D3's dispersion, laid the sheet on the film and set the stack's height. Then r²SCAN+rVV10 relaxed its atoms for up to about eight steps at Γ, and r²SCAN at one other k-point lined up the sheet and the film's middle by the potentials at their atoms. The insulator's edges are medians over 6 cells of the glass alone, which PET-MAD quenched and r²SCAN relaxed. They are from PBE0 with 1/ε∞ of exact exchange, in one snapshot of PET-MAD's zero-point and 300 K vibrations. The sheet is cut from the 2H crystal, as r²SCAN+rVV10 relaxes that. Its edges are the free sheet's in HSE06, each moved as spin–orbit coupling moves r²SCAN's. The code is our DFT code, but for the crystal, the spin–orbit shifts and the glass's ε∞, which are VASP's.", "check_against_measurements": {"summary": "This method failed its check, against 20 barriers for holes by photoemission on MoS₂ and WS₂ of one or more layers. A change of insulator was 1.31 eV off (root mean square), where 0.5 was allowed and predicting no change gives 1.28. The values were 1.0 eV off, and the worst, one each of TiO₂ and ZnO, 2.5 eV. Three changes of channel on silica were 0.95 eV off, against 0.57. Six conduction edges by internal photoemission were from 0.4 eV too low to 1.4 eV too high. These figures are from before hydrogen was tethered to the anions in the melt. The channel's gap, which the barrier for electrons subtracts, is unchecked, as are the density, the permittivity and the bonds.", "properties": {}}, "caveats": ["The barriers rest on the dipoles of the film's faces, which the potential and the assumed amount of hydrogen set, and the standard errors leave that out. The potential feels no long-range field, and nothing keeps a film unpolarised. So a stack's barriers are for the film's middle, between faces whose own can differ by 2 eV. An insulator that is grown on a sheet may meet it quite differently, and its screening of the sheet's gap isn't included.", "A stack has a gap if r²SCAN gives it over 0.3 eV at its one k-point. The others are averaged in, and the mean is unsound if they are the majority.", "By our own rule, a cell is partly crystallised if its cations' strongest Bragg peak is over half a perfect crystal's. Glassy ones have 0.15 to 0.4 of it, and some lie between.", "The hybrid's gaps of these glasses can miss those of real films by about 2 eV either way. Silica's is 9.9 eV against a measured 8.9 (Afanas'ev and Stesmans, 2000).", "The quick quench leaves defects in some films, such as molecules of water, or silicon with under four anions."], "against_photoemission": "This very pair wasn't compared. In the check's SiO₂ on monolayer MoS₂, the insulator's conduction edge over the channel's valence edge is 1.41 eV above one group's measured value. In the check's SiO₂ on multilayer MoS₂, the insulator's conduction edge over the channel's valence edge is 0.97 eV above one group's measured value. Nitrogen moves the valence edge, and this design may miss by another amount.", "this_stack": {"electron_barrier_ev": 2.445, "hole_barrier_ev": 2.864, "r2scan_gap_at_one_k_point_ev": 1.804}, "mean_of_all_stacks": {"electron_barrier_ev": 2.766, "hole_barrier_ev": 2.542, "percent_with_a_gap": 87.5}, "partly_crystallised": false, "strongest_bragg_peak_of_the_cations": 0.152, "closest_pair_across_without_hydrogen": {"atoms": "S–Be", "angstrom": 2.74}, "hydrogens_on_no_anion": 0, "oxygens_with_two_or_more_hydrogens": 0, "silicons_with_under_four_anions": 1, "quench_ps": 15.0, "structure_from_learned_potential": {"lattice_angstrom": [[11.0, 0.0, 0.0], [-5.5, 9.526, 0.0], [0.0, 0.0, 26.961]], "sites_fractional": [["Mo", 0.1676, 0.6626, 0.0408], ["S", 0.8347, 0.3286, 0.9835], ["S", 0.8349, 0.3293, 0.0986], ["Mo", 0.3353, 0.9967, 0.0407], ["S", 0.0006, 0.6618, 0.983], ["S", 0.0006, 0.663, 0.0984], ["Mo", 0.1693, 0.1641, 0.0404], ["S", 0.8355, 0.8301, 0.9822], ["S", 0.8333, 0.8287, 0.0975], ["Mo", 0.336, 0.4961, 0.0407], ["S", 0.0031, 0.1638, 0.9829], ["S", 0.0024, 0.163, 0.0981], ["Mo", 0.5015, 0.8293, 0.0402], ["S", 0.1682, 0.4949, 0.9838], ["S", 0.1686, 0.4963, 0.0983], ["Mo", 0.5015, 0.3304, 0.0408], ["S", 0.1686, 0.996, 0.9832], ["S", 0.1683, 0.9969, 0.0979], ["Mo", 0.668, 0.6629, 0.0399], ["S", 0.3358, 0.3303, 0.9829], ["S", 0.3352, 0.3303, 0.0985], ["Mo", 0.8353, 0.9965, 0.0403], ["S", 0.5011, 0.6626, 0.9827], ["S", 0.5028, 0.664, 0.0979], ["Mo", 0.668, 0.1626, 0.0408], ["S", 0.3345, 0.8296, 0.9829], ["S", 0.3354, 0.8298, 0.0982], ["Mo", 0.8342, 0.4956, 0.0408], ["S", 0.5021, 0.164, 0.9833], ["S", 0.5017, 0.1639, 0.0987], ["Mo", 0.0008, 0.8291, 0.0405], ["S", 0.6682, 0.4955, 0.9829], ["S", 0.6681, 0.4977, 0.0982], ["Mo", 0.0013, 0.3285, 0.0409], ["S", 0.6683, 0.9965, 0.9827], ["S", 0.6674, 0.9955, 0.0978], ["N", 0.9809, 0.7994, 0.7514], ["Si", 0.3624, 0.2906, 0.3521], ["Si", 0.1985, 0.195, 0.743], ["O", 0.9421, 0.1288, 0.3515], ["Be", 0.5284, 0.4809, 0.5875], ["Be", 0.4564, 0.2015, 0.7172], ["O", 0.4051, 0.7294, 0.6017], ["O", 0.1173, 0.6843, 0.6285], ["O", 0.8142, 0.6522, 0.4751], ["Si", 0.1555, 0.5118, 0.4869], ["Be", 0.7831, 0.0666, 0.3372], ["Si", 0.9079, 0.7587, 0.5203], ["Si", 0.0316, 0.081, 0.8458], ["O", 0.6807, 0.0762, 0.6924], ["Be", 0.7885, 0.951, 0.5533], ["Be", 0.5934, 0.8448, 0.2939], ["N", 0.6101, 0.8332, 0.8551], ["O", 0.0151, 0.7442, 0.2751], ["Be", 0.8566, 0.2322, 0.8697], ["O", 0.0075, 0.4845, 0.2907], ["Si", 0.0546, 0.0916, 0.3193], ["O", 0.7385, 0.9907, 0.2865], ["Si", 0.6701, 0.3838, 0.3459], ["Be", 0.4016, 0.2694, 0.4545], ["O", 0.0754, 0.703, 0.3558], ["O", 0.9078, 0.3902, 0.8643], ["Be", 0.3676, 0.0861, 0.4065], ["Si", 0.5197, 0.9995, 0.6751], ["O", 0.0777, 0.8238, 0.5091], ["Si", 0.4781, 0.0675, 0.5005], ["N", 0.9824, 0.6568, 0.8223], ["O", 0.2533, 0.6075, 0.3801], ["N", 0.3693, 0.9007, 0.5261], ["O", 0.8316, 0.0832, 0.5132], ["O", 0.6124, 0.742, 0.6572], ["N", 0.8962, 0.1079, 0.8603], ["O", 0.8655, 0.6794, 0.5728], ["Si", 0.9693, 0.9164, 0.7115], ["O", 0.6155, 0.3312, 0.7098], ["O", 0.8639, 0.2358, 0.2451], ["O", 0.4338, 0.0734, 0.6891], ["Si", 0.4951, 0.9214, 0.3652], ["Be", 0.6026, 0.5777, 0.7749], ["Si", 0.6903, 0.4079, 0.6565], ["O", 0.9912, 0.8908, 0.1965], ["O", 0.8787, 0.891, 0.5212], ["N", 0.1828, 0.1414, 0.8782], ["Si", 0.8924, 0.6207, 0.7665], ["Si", 0.7222, 0.0057, 0.8426], ["N", 0.15, 0.6244, 0.5267], ["Si", 0.8587, 0.0867, 0.2443], ["O", 0.6632, 0.0495, 0.372], ["Be", 0.3731, 0.5073, 0.7359], ["Be", 0.1887, 0.4497, 0.6935], ["Be", 0.8888, 0.6881, 0.628], ["Be", 0.3724, 0.6692, 0.4223], ["N", 0.4061, 0.4634, 0.3549], ["Si", 0.1407, 0.6549, 0.3996], ["O", 0.4982, 0.2664, 0.3436], ["O", 0.2095, 0.9377, 0.8234], ["O", 0.8204, 0.3146, 0.5284], ["Si", 0.4714, 0.8687, 0.5671], ["O", 0.1671, 0.6222, 0.8782], ["Be", 0.7302, 0.5351, 0.2578], ["Si", 0.4117, 0.4734, 0.4928], ["O", 0.3467, 0.5647, 0.6829], ["Si", 0.1393, 0.2625, 0.461], ["O", 0.0632, 0.4742, 0.6956], ["O", 0.4381, 0.131, 0.8655], ["Be", 0.702, 0.1254, 0.4224], ["Si", 0.7741, 0.876, 0.6555], ["O", 0.8216, 0.0045, 0.1924], ["Be", 0.0353, 0.629, 0.2995], ["O", 0.5353, 0.1771, 0.5446], ["Si", 0.2021, 0.785, 0.5029], ["Be", 0.8847, 0.9883, 0.4753], ["N", 0.8536, 0.5497, 0.6638], ["Si", 0.6902, 0.5429, 0.4373], ["O", 0.3129, 0.198, 0.4035], ["Be", 0.5832, 0.1763, 0.8474], ["O", 0.4507, 0.508, 0.5507], ["O", 0.0896, 0.4845, 0.7932], ["O", 0.1173, 0.0627, 0.7035], ["Si", 0.8546, 0.3683, 0.2694], ["O", 0.7695, 0.6763, 0.231], ["O", 0.5043, 0.7994, 0.4034], ["Be", 0.5869, 0.162, 0.5926], ["O", 0.2251, 0.7742, 0.4422], ["Be", 0.2667, 0.4659, 0.3764], ["Si", 0.4524, 0.7161, 0.658], ["O", 0.0381, 0.5193, 0.4359], ["Be", 0.0427, 0.8184, 0.3257], ["O", 0.5302, 0.0021, 0.6112], ["Be", 0.9352, 0.7717, 0.2328], ["O", 0.286, 0.2955, 0.4875], ["Si", 0.0425, 0.8343, 0.8137], ["O", 0.6065, 0.8829, 0.5375], ["O", 0.9076, 0.237, 0.7434], ["Be", 0.8367, 0.3514, 0.5818], ["N", 0.0719, 0.3381, 0.5006], ["O", 0.8948, 0.8194, 0.6585], ["O", 0.2261, 0.3556, 0.7273], ["O", 0.6858, 0.1267, 0.8657], ["O", 0.7056, 0.2936, 0.6196], ["O", 0.6606, 0.3038, 0.8104], ["O", 0.0042, 0.0988, 0.2635], ["O", 0.604, 0.7181, 0.3065], ["Be", 0.9757, 0.2129, 0.4009], ["O", 0.6965, 0.0046, 0.7828], ["N", 0.4787, 0.5988, 0.7777], ["O", 0.3951, 0.9792, 0.3819], ["O", 0.3548, 0.2216, 0.7501], ["Si", 0.5792, 0.5864, 0.3391], ["O", 0.5822, 0.4457, 0.6301], ["O", 0.0887, 0.1431, 0.7885], ["O", 0.8022, 0.9699, 0.6085], ["O", 0.4037, 0.1225, 0.4629], ["O", 0.8715, 0.4645, 0.7538], ["O", 0.0345, 0.9456, 0.3384], ["O", 0.7386, 0.9103, 0.4475], ["Be", 0.0968, 0.5952, 0.5811], ["O", 0.473, 0.8635, 0.3105], ["Si", 0.2796, 0.0807, 0.8574], ["O", 0.1462, 0.3313, 0.405], ["O", 0.4451, 0.8356, 0.6904], ["O", 0.2205, 0.2094, 0.3184], ["N", 0.528, 0.4432, 0.4619], ["Be", 0.7006, 0.3871, 0.7599], ["Si", 0.8908, 0.2472, 0.4952], ["Be", 0.8679, 0.4041, 0.4225], ["Be", 0.5301, 0.7211, 0.8148], ["Si", 0.0306, 0.5384, 0.8434], ["N", 0.8375, 0.959, 0.7114], ["Be", 0.9697, 0.3957, 0.7465], ["Be", 0.6699, 0.9661, 0.4872], ["N", 0.3269, 0.5585, 0.4683], ["N", 0.7795, 0.4355, 0.2328], ["O", 0.9824, 0.4447, 0.6037], ["O", 0.9606, 0.9055, 0.8397], ["Be", 0.6438, 0.7902, 0.4152], ["O", 0.6598, 0.6575, 0.3977], ["N", 0.6741, 0.5189, 0.3146], ["O", 0.7532, 0.3115, 0.3201], ["O", 0.7214, 0.5561, 0.7695], ["Si", 0.0013, 0.54, 0.6543], ["N", 0.7438, 0.4408, 0.4052], ["O", 0.018, 0.1063, 0.4477], ["O", 0.5987, 0.0542, 0.4675], ["Si", 0.7911, 0.0787, 0.734], ["N", 0.8585, 0.2481, 0.432], ["H", 0.881, 0.9601, 0.1881], ["H", 0.7218, 0.7192, 0.2472], ["H", 0.8012, 0.4451, 0.1961], ["H", 0.0866, 0.9641, 0.2], ["H", 0.1725, 0.5802, 0.9091], ["H", 0.7537, 0.3484, 0.8262], ["H", 0.6022, 0.8022, 0.8909], ["H", 0.1405, 0.4387, 0.8039]]}, "structure_after_r2scan": {"lattice_angstrom": [[11.0, 0.0, 0.0], [-5.5, 9.526, 0.0], [0.0, 0.0, 26.961]], "sites_fractional": [["Mo", 0.1824, 0.59, 0.0358], ["S", 0.8495, 0.2555, 0.978], ["S", 0.8499, 0.2566, 0.0938], ["Mo", 0.3497, 0.9236, 0.036], ["S", 0.0148, 0.5904, 0.9784], ["S", 0.0159, 0.5902, 0.094], ["Mo", 0.1837, 0.0905, 0.036], ["S", 0.8498, 0.7572, 0.9777], ["S", 0.8486, 0.7553, 0.0939], ["Mo", 0.3498, 0.4233, 0.0357], ["S", 0.0165, 0.0891, 0.9785], ["S", 0.017, 0.0905, 0.0938], ["Mo", 0.5158, 0.756, 0.0355], ["S", 0.1826, 0.4229, 0.9776], ["S", 0.183, 0.4235, 0.0935], ["Mo", 0.5167, 0.2567, 0.0363], ["S", 0.1836, 0.9246, 0.9777], ["S", 0.1831, 0.9235, 0.094], ["Mo", 0.6832, 0.59, 0.0355], ["S", 0.3509, 0.2569, 0.9784], ["S", 0.3499, 0.2573, 0.0941], ["Mo", 0.8497, 0.9228, 0.0362], ["S", 0.5164, 0.5897, 0.9775], ["S", 0.5165, 0.5899, 0.0934], ["Mo", 0.6827, 0.0895, 0.0361], ["S", 0.3497, 0.7574, 0.978], ["S", 0.3495, 0.7563, 0.0937], ["Mo", 0.8494, 0.423, 0.0358], ["S", 0.5166, 0.0901, 0.9785], ["S", 0.5164, 0.0897, 0.0943], ["Mo", 0.016, 0.7574, 0.036], ["S", 0.6826, 0.4223, 0.9777], ["S", 0.6836, 0.4241, 0.0938], ["Mo", 0.0164, 0.2562, 0.0358], ["S", 0.6836, 0.9238, 0.9782], ["S", 0.6811, 0.9214, 0.0934], ["N", 0.9765, 0.8097, 0.7537], ["Si", 0.3587, 0.3105, 0.3524], ["Si", 0.1928, 0.2071, 0.7441], ["O", 0.9355, 0.1491, 0.3517], ["Be", 0.5226, 0.4942, 0.5883], ["Be", 0.4532, 0.2172, 0.7187], ["O", 0.3993, 0.7449, 0.6024], ["O", 0.1149, 0.7008, 0.6299], ["O", 0.81, 0.6716, 0.4761], ["Si", 0.1511, 0.5299, 0.4879], ["Be", 0.7769, 0.0878, 0.3366], ["Si", 0.9043, 0.7774, 0.5213], ["Si", 0.0301, 0.0925, 0.8473], ["O", 0.6753, 0.0858, 0.6935], ["Be", 0.7868, 0.9701, 0.5549], ["Be", 0.5873, 0.8652, 0.2943], ["N", 0.6099, 0.8441, 0.8543], ["O", 0.0145, 0.7685, 0.2764], ["Be", 0.8553, 0.2423, 0.8766], ["O", 0.0066, 0.5082, 0.2933], ["Si", 0.0484, 0.11, 0.3207], ["O", 0.7324, 0.0117, 0.2857], ["Si", 0.6654, 0.4041, 0.3467], ["Be", 0.3978, 0.2888, 0.4559], ["O", 0.0721, 0.7255, 0.3577], ["O", 0.9095, 0.4009, 0.8665], ["Be", 0.3609, 0.1033, 0.4086], ["Si", 0.5143, 0.0127, 0.6765], ["O", 0.0739, 0.8421, 0.5095], ["Si", 0.4735, 0.0857, 0.5021], ["N", 0.9853, 0.667, 0.824], ["O", 0.2483, 0.626, 0.3807], ["N", 0.3645, 0.9185, 0.5277], ["O", 0.8268, 0.1019, 0.5147], ["O", 0.6069, 0.758, 0.658], ["N", 0.8949, 0.1183, 0.8627], ["O", 0.8626, 0.6981, 0.5738], ["Si", 0.9624, 0.9269, 0.7142], ["O", 0.6116, 0.3472, 0.7116], ["O", 0.8677, 0.2607, 0.2478], ["O", 0.4309, 0.0889, 0.6909], ["Si", 0.4897, 0.9405, 0.3661], ["Be", 0.5972, 0.5869, 0.7782], ["Si", 0.6862, 0.423, 0.658], ["O", 0.9922, 0.909, 0.194], ["O", 0.8753, 0.91, 0.5224], ["N", 0.183, 0.1534, 0.8785], ["Si", 0.8884, 0.6315, 0.7695], ["Si", 0.7216, 0.0186, 0.8447], ["N", 0.1448, 0.6421, 0.5278], ["Si", 0.8567, 0.1092, 0.2448], ["O", 0.6582, 0.0681, 0.3725], ["Be", 0.3679, 0.5193, 0.7352], ["Be", 0.183, 0.4619, 0.6932], ["Be", 0.882, 0.7029, 0.6292], ["Be", 0.3668, 0.689, 0.4235], ["N", 0.4019, 0.483, 0.3554], ["Si", 0.1368, 0.6739, 0.4006], ["O", 0.4939, 0.287, 0.342], ["O", 0.2099, 0.9464, 0.8259], ["O", 0.8158, 0.334, 0.5292], ["Si", 0.4663, 0.8853, 0.5684], ["O", 0.1808, 0.6233, 0.8735], ["Be", 0.7309, 0.5602, 0.2596], ["Si", 0.4069, 0.4924, 0.4942], ["O", 0.341, 0.577, 0.6822], ["Si", 0.1345, 0.2809, 0.4616], ["O", 0.0595, 0.489, 0.6959], ["O", 0.4388, 0.1448, 0.8667], ["Be", 0.696, 0.1434, 0.4232], ["Si", 0.7693, 0.8911, 0.6574], ["O", 0.8238, 0.0372, 0.191], ["Be", 0.0347, 0.6537, 0.3008], ["O", 0.5317, 0.1943, 0.5465], ["Si", 0.1982, 0.8026, 0.5041], ["Be", 0.8801, 0.0063, 0.4761], ["N", 0.8492, 0.5644, 0.6642], ["Si", 0.6852, 0.5618, 0.4386], ["O", 0.3122, 0.2189, 0.4042], ["Be", 0.5844, 0.1873, 0.8501], ["O", 0.4429, 0.523, 0.5526], ["O", 0.0842, 0.4892, 0.7925], ["O", 0.111, 0.0726, 0.7054], ["Si", 0.8546, 0.392, 0.2713], ["O", 0.7702, 0.7023, 0.2333], ["O", 0.4986, 0.8187, 0.4042], ["Be", 0.5821, 0.1776, 0.5946], ["O", 0.2238, 0.7912, 0.4436], ["Be", 0.2608, 0.4839, 0.3762], ["Si", 0.4464, 0.7305, 0.6586], ["O", 0.0331, 0.5387, 0.4367], ["Be", 0.0386, 0.8396, 0.3274], ["O", 0.5254, 0.0176, 0.6128], ["Be", 0.9367, 0.7964, 0.233], ["O", 0.2811, 0.3143, 0.4882], ["Si", 0.0426, 0.8443, 0.8157], ["O", 0.6022, 0.9009, 0.5391], ["O", 0.9059, 0.2509, 0.7423], ["Be", 0.8323, 0.3691, 0.5828], ["N", 0.0668, 0.3562, 0.5012], ["O", 0.8883, 0.832, 0.6608], ["O", 0.2205, 0.3666, 0.7263], ["O", 0.6841, 0.1363, 0.8705], ["O", 0.7018, 0.3084, 0.6214], ["O", 0.6627, 0.3084, 0.8109], ["O", 0.9973, 0.1114, 0.2646], ["O", 0.6017, 0.742, 0.3095], ["Be", 0.9697, 0.2327, 0.4014], ["O", 0.6942, 0.0261, 0.7852], ["N", 0.4746, 0.6114, 0.7763], ["O", 0.3912, 0.9996, 0.3834], ["O", 0.3501, 0.236, 0.7511], ["Si", 0.5753, 0.6071, 0.3405], ["O", 0.5771, 0.459, 0.6312], ["O", 0.0846, 0.1574, 0.7899], ["O", 0.7996, 0.9855, 0.6103], ["O", 0.3975, 0.1404, 0.465], ["O", 0.8682, 0.4775, 0.7543], ["O", 0.0276, 0.9648, 0.3413], ["O", 0.7331, 0.9291, 0.4487], ["Be", 0.0942, 0.612, 0.5823], ["O", 0.4671, 0.884, 0.3111], ["Si", 0.2794, 0.0911, 0.8593], ["O", 0.1411, 0.3497, 0.4056], ["O", 0.4372, 0.8481, 0.6916], ["O", 0.2142, 0.2282, 0.3198], ["N", 0.5238, 0.4618, 0.4638], ["Be", 0.6976, 0.3986, 0.762], ["Si", 0.8856, 0.2657, 0.4962], ["Be", 0.8619, 0.4221, 0.4234], ["Be", 0.5239, 0.7353, 0.8129], ["Si", 0.0328, 0.5459, 0.844], ["N", 0.8317, 0.9711, 0.7138], ["Be", 0.966, 0.4087, 0.7465], ["Be", 0.6653, 0.9845, 0.4888], ["N", 0.3228, 0.5777, 0.4694], ["N", 0.7808, 0.4605, 0.2345], ["O", 0.9788, 0.4612, 0.6043], ["O", 0.9612, 0.9171, 0.841], ["Be", 0.6392, 0.8101, 0.4159], ["O", 0.6538, 0.6758, 0.3995], ["N", 0.6722, 0.5417, 0.316], ["O", 0.7507, 0.3332, 0.3212], ["O", 0.7171, 0.5646, 0.7747], ["Si", 0.9974, 0.556, 0.6551], ["N", 0.7374, 0.459, 0.4063], ["O", 0.0129, 0.1245, 0.4485], ["O", 0.5937, 0.0722, 0.4689], ["Si", 0.787, 0.0927, 0.7356], ["N", 0.8529, 0.2664, 0.4329], ["H", 0.8784, 0.9892, 0.1857], ["H", 0.7236, 0.745, 0.2504], ["H", 0.8091, 0.4768, 0.1984], ["H", 0.0883, 0.9819, 0.1964], ["H", 0.1844, 0.6174, 0.909], ["H", 0.7569, 0.3509, 0.8259], ["H", 0.6021, 0.807, 0.8892], ["H", 0.1273, 0.4345, 0.8025]]}, "definitions": "The barrier for holes is the channel's valence edge less the insulator's, and that for electrons is the insulator's conduction edge less the channel's. By our own rule, the glass's valence edge passes over one filled level for every 20 anions, which in oxides usually puts it 0.2 to 0.7 eV under the highest, and with nitrogen can put it further. Its conduction edge passes over up to as many empty levels that are spread over fewer than ten atoms.", "run_times": ["r²SCAN and HSE06 on the channel in our DFT code, 2 runs (3 to 12 atoms): 8 to 30 s each on 16 vCPUs (AMD EPYC, Intel Xeon).", "melt, quench and vibrations of the glass with PET-MAD, 6 runs (132 atoms): 3,693 to 4,147 s each on 4 vCPUs (AMD EPYC).", "r²SCAN relaxation of the glass in our DFT code, 6 runs (132 atoms): 195 to 330 s each on 16 vCPUs (AMD EPYC, Intel Xeon).", "levels of the glass in our DFT code, once with HSE06 and twice with dielectric-dependent PBE0, 6 runs (132 atoms): 140 to 276 s each on 16 vCPUs (AMD EPYC, Intel Xeon).", "melt and quench of the film with PET-MAD, 16 runs (158 atoms): 1,900 to 3,773 s each on 4 vCPUs (AMD EPYC, Intel Xeon).", "relaxation of the sheet on the film with PET-MAD and D3, 16 runs (194 atoms): 597 to 996 s each on 4 vCPUs (AMD EPYC).", "r²SCAN+rVV10 relaxation of the stack in our DFT code, 16 runs (194 atoms): 61 to 322 s each on 16 vCPUs (AMD EPYC, Intel Xeon)."]}